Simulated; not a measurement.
{"formula": "K2CeSbSe4", "space_group": "P2/m", "property": "refractive index and optical absorption", "method": {"name": "r²SCAN+rVV10 by independent particles, moved to HSE06's gap, without excitons, local fields, phonons or spin–orbit coupling", "program": "dft", "known_error": "We have no test on magnets, and in our tests on 54 other crystals with direct gaps over 1.2 eV, it missed the refractive index measured below the gap by 3% on average."}, "notes": ["Spin–orbit coupling, which is left out, splits a partly filled f shell, and may change the gap and this spectrum markedly.", "The onsets share the error of HSE06's gap. We have no test on such magnets, and in our tests on 44 magnetic insulators of 3d metals HSE06 missed the measured gap by 0.7 eV on average.", "The remaining notes are on the crystal's structure and ground state.", "r²SCAN leaves the 4f electron of trivalent Ce at the Fermi level, which can make an insulator a metal. A partly filled 4f shell has several states in r²SCAN, and a calculation can end in one that is up to 0.1 eV per atom above the lowest.", "Beside the open 4f shell of trivalent Ce, Eu or Yb, the gap in r²SCAN+rVV10 usually opens at the 4f levels, and was 4 to 8 times too narrow in our tests on five oxides.", "r²SCAN+rVV10 can choose the wrong magnetic order, or give one to a crystal that really has none."], "caution": "Some of these results are doubtful; see the notes after them.", "structure": {"cell": {"a": 7.435, "b": 4.278, "c": 7.938, "beta": 108.02}, "sites": [["K", "1a", 0, 0, 0], ["K", "1e", 0.5, 0.5, 0], ["Ce", "1f", 0, 0.5, 0.5], ["Sb", "1g", 0.5, 0, 0.5], ["Se", "2m", 0.2448, 0, 0.7129], ["Se", "2n", 0.2694, 0.5, 0.2895]], "relaxed_in": "r²SCAN+rVV10", "starting_structure": "a calculated one from the Alexandria database"}, "values": {"refractive_index_at_long_wavelengths": 2.47, "electronic_permittivity": 6.14, "refractive_index_at_589_nm": 2.66, "refractive_index_at_589_nm_by_polarisation": {"perpendicular to the ab plane": 2.45, "along a": 2.73, "along b": 2.8}, "birefringence_at_long_wavelengths": 0.239, "birefringence_at_589_nm": 0.348, "abbe_number": null, "onset_of_direct_absorption_at_1_per_μm_eV": 3.15, "onset_above_band_gap_eV": 1.23, "onset_of_direct_absorption_at_10_per_μm_eV": 3.77, "direct_absorption_at_589_nm_per_μm": 0.68, "efficiency_of_an_ideal_solar_cell_0.5_μm_thick_by_direct_absorption_percent": 10.2}, "ground_state": {"method": "r²SCAN+rVV10", "program": "dft", "energy_above_hull_meV_per_atom": 17, "magnetic_order": "antiferromagnetic", "kind_of_order_is_decided_in_this_method": false}, "notes_on_the_results": {"notes": ["Every transition is moved up by 1.41 eV, which makes the least direct gap 1.92 eV, as in HSE06. That is also its band gap.", "The transition across r²SCAN+rVV10's least direct gap is weak: its Kane energy 2|p|²/m is 0.02 eV, as a mean over polarisations. The first transition at that point whose mean Kane energy is 1 eV or more lies 1.25 eV higher.", "Direct absorption that is under 1 per μm, but can still matter in a thick piece, begins at the least direct gap of 1.92 eV.", "Some polarisation reaches 1 per μm at 2.09 eV, but from 2.72 to 3.09 eV none does, and only at 3.63 eV do they all. The first polarisation lies nearly perpendicular to the bc plane and the last at 12° from c, 74° apart. In between, the strongest absorption falls back to 0.49 per μm, at 2.88 eV.", "Up to 9 eV, the mean ε₂, smoothed by 0.1 eV, has peaks of 12 at 4.5 eV, 11 at 5.3 eV and 5.9 at 8.0 eV.", "Light of 589 nm lies above the direct gap, so the index there is the real part of a complex one, which we haven't tested and which can change fast with the wavelength. The mean index rises by 0.1137 from 656 to 486 nm, for an Abbe number of 14.6, which doesn't count, since the crystal absorbs at or near those wavelengths.", "The mean indices, the absorption, its onsets and the efficiency are from n and k averaged over the three principal polarisations, whose permittivities are the eigenvalues of the complex tensor. The electronic permittivity is the mean of those eigenvalues in the static limit, and so needn't be the mean index squared. At 589 nm the three polarisations have indices of 2.45, 2.73 and 2.80, and coefficients 4πk/λ of 0.08, 1.0 and 0.97 per μm. The onsets that are given for single polarisations are for linear ones, which needn't be these. Where the polarisations differ much, a real film or powder can be far from their mean, depending on its grains' size and orientation.", "Sunlight (AM1.5G) offers 16.5 mA/cm² above the band gap of 1.92 eV, of which a film 500 nm thick on a mirror, with no reflection at its front, absorbs 7.0. With only the radiative loss of a perfect absorber with that gap, a film's efficiency would be 10.2%. That is as uncertain as the absorption near the edge.", "The shift exceeds the gap that it corrects, so the strength of the absorption near the edge is uncertain. Where that absorption is strong, the index is uncertain too, even at long wavelengths. A first run for the transitions at the least direct gap, which isn't listed, settled in another electronic state. It was repeated from the ground state's saved density, and its time includes finding that density again. That density is from an SCF without the optical output, with a smearing of 0.05 eV, starting moments of up to 1.01 μB (the ground state's reach 1.01) and the setting mixing: {negative_modes: turned}. The listed iterations are the optical run's alone. In a magnet one shift for all transitions is crude, and those within an ion's own shell, which colour many such crystals, are missing. If p, d or f levels of Sb form a band edge, spin–orbit coupling mixes them, which can brighten a weak or forbidden transition, though not one that parity forbids, and can shrink the spread between polarisations. r²SCAN+rVV10 misplaces the f levels of Ce, so the transitions from or to them are unreliable.", "A weaker band lies below the main absorption, and the onset at 1 per μm may be either's.", "The remaining notes are on the crystal's structure and ground state.", "The magnetic order is undecided, since the lowest states are too close to rank with confidence.", "A run with spin–orbit coupling can settle in several states, so it was started both afresh and from the saved density of a run without the coupling. The start from the density gives the values with the coupling, since it ended 58 meV per Ce atom below the fresh start, which had a gap of 0.39 eV. These starts can't rule out a still lower state. Each run that read the density was on the DFT code, and its time includes a repeat of the run that saved it."]}, "run_times": {"this_property": ["HSE06 single point with band energies (16 atoms, 24 k-points, bands at 6 k-points, spin-polarised): 18 min on 16 vCPUs (AMD EPYC).", "r²SCAN+rVV10 single point with independent-particle optics (16 atoms, 192 k-points, 109 empty bands, k·p interpolation between the k-points, spin-polarised): 39 min on 32 vCPUs (Intel Xeon).", "r²SCAN+rVV10 single point with independent-particle optics (16 atoms, 192 k-points, 1 k-point for the optics, 50 empty bands, spin-polarised): 17 min on 16 vCPUs (Intel Xeon).", "Together these used 30 vCPU-hours."]}}